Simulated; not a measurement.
{"formula": "In2Si2O7", "space_group": "Fd-3m", "property": "phonon spectrum", "method": {"name": "harmonic phonons by finite displacements in r²SCAN", "program": "The DFT code for the forces and phonopy 4.13 for the interpolation, with our own scripts for the force constants and sums", "known_error": "In our tests of r²SCAN on insulators without moments, the highest optical frequency at Γ, without any longitudinal shift, was typically 1.3% from the measured one (91 crystals) and the entropy at 298 K 1.2% (62), with nine in ten within about 6 and 4%, but one soft polar mode was 30% too low."}, "notes": ["The force constants are from frozen waves at 3 distinct wavevectors, on a superlattice that is at least 13 Å across.", "The LO–TO splitting is from Born charges and ε∞ found by perturbation theory with r²SCAN.", "The sums over the modes are given whether or not the crystal survives to each temperature, and leave out anharmonicity and thermal expansion.", "An instability between the calculated wavevectors could be missed, as could a weak one to a uniform strain.", "The Debye temperature is that of a Debye spectrum with the same mean frequency, and can lie far from the usual one, which rests on the sound waves.", "The dispersion's lines are in the reciprocal axes of the conventional cell, and run from Γ up to the wave that doubles the primitive cell. A point with * is interpolated, which is least sure for the lowest branches, and can make a real mode imaginary. At ζ = 0 the longitudinal modes have their shift for that direction.", "The remaining notes are on the crystal's structure and ground state.", "A real form can lie above another if it is made at high pressure or temperature. DFT can also misrank two forms, as r²SCAN puts rutile above anatase, and hcp Co above bcc.", "The gap in r²SCAN is typically 20 to 30% too narrow, by our tests."], "caution": "The crystal's structure or ground state is in some doubt; see the notes after the results.", "values": {"has_imaginary_modes": false, "highest_frequency_cm-1": 897, "optical_frequencies_at_gamma_cm-1": [50, 50, 50, 113, 113, 144, 144, 144, 177, 177, 177, 287, 287, 287, 335, 335, 335, 342, 352, 352, 352, 360, 360, 383, 383, 383, 383, 383, 437, 437, 437, 469, 489, 489, 489, 526, 526, 526, 562, 562, 562, 591, 591, 591, 623, 623, 623, 633, 633, 633, 638, 656, 656, 712, 733, 733, 733, 793, 793, 793, 844, 844, 844], "frequencies_at_zone_boundary_cm-1": {"L": [51, 81, 81, 89, 89, 120, 120, 153, 153, 158, 177, 177, 207, 219, 229, 229, 281, 287, 316, 316, 322, 330, 330, 365, 365, 374, 374, 395, 415, 421, 427, 427, 429, 491, 491, 510, 518, 518, 535, 535, 553, 554, 554, 556, 556, 567, 607, 621, 621, 626, 626, 634, 652, 687, 689, 689, 691, 691, 741, 758, 758, 784, 792, 866, 866, 897], "X": [69, 69, 92, 92, 103, 103, 113, 113, 157, 157, 168, 168, 241, 241, 250, 250, 262, 262, 291, 291, 314, 314, 352, 352, 375, 375, 386, 386, 428, 428, 455, 455, 463, 463, 482, 482, 518, 518, 527, 527, 535, 535, 547, 547, 600, 600, 600, 600, 623, 623, 640, 640, 664, 664, 690, 690, 695, 695, 726, 726, 772, 772, 841, 841, 885, 885]}, "dispersion_cm-1": {"(ζ, 0, 0)": {"ζ = 0": [0, 0, 0, 50, 50, 50, 113, 113, 144, 144, 170, 177, 177, 205, 287, 287, 287, 335, 335, 335, 342, 352, 352, 352, 360, 360, 383, 383, 383, 383, 392, 437, 437, 437, 469, 489, 489, 526, 526, 526, 545, 562, 562, 562, 591, 591, 623, 623, 623, 633, 633, 633, 638, 656, 656, 712, 721, 733, 733, 793, 793, 793, 831, 844, 844, 844], "ζ = 1/2*": [55, 55, 67, 67, 67, 106, 130, 133, 143, 143, 184, 184, 190, 224, 236, 236, 297, 310, 313, 313, 321, 341, 342, 360, 370, 373, 378, 378, 399, 399, 440, 449, 449, 463, 477, 486, 486, 523, 523, 531, 554, 560, 560, 577, 581, 581, 596, 620, 622, 622, 629, 639, 639, 645, 692, 699, 716, 716, 726, 767, 779, 779, 834, 846, 868, 868], "ζ = 1": [69, 69, 92, 92, 103, 103, 113, 113, 157, 157, 168, 168, 241, 241, 250, 250, 262, 262, 291, 291, 314, 314, 352, 352, 375, 375, 386, 386, 428, 428, 455, 455, 463, 463, 482, 482, 518, 518, 527, 527, 535, 535, 547, 547, 600, 600, 600, 600, 623, 623, 640, 640, 664, 664, 690, 690, 695, 695, 726, 726, 772, 772, 841, 841, 885, 885]}, "(ζ, ζ, 0)": {"ζ = 0": [0, 0, 0, 50, 50, 50, 113, 113, 144, 144, 170, 177, 177, 205, 287, 287, 287, 335, 335, 335, 342, 352, 352, 352, 360, 360, 383, 383, 383, 383, 392, 437, 437, 437, 469, 489, 489, 526, 526, 526, 545, 562, 562, 562, 591, 591, 623, 623, 623, 633, 633, 633, 638, 656, 656, 712, 721, 733, 733, 793, 793, 793, 831, 844, 844, 844], "ζ = 1/2*": [59, 71, 81, 88, 92, 110, 125, 149, 150, 154, 182, 196, 199, 204, 242, 243, 249, 294, 305, 316, 318, 325, 346, 357, 370, 381, 383, 395, 420, 421, 422, 441, 443, 465, 495, 497, 503, 509, 535, 535, 538, 552, 561, 577, 578, 589, 596, 602, 619, 625, 629, 632, 651, 672, 681, 692, 712, 719, 722, 741, 756, 782, 814, 862, 868, 891], "ζ = 1": [69, 69, 92, 92, 103, 103, 113, 113, 157, 157, 168, 168, 241, 241, 250, 250, 262, 262, 291, 291, 314, 314, 352, 352, 375, 375, 386, 386, 428, 428, 455, 455, 463, 463, 482, 482, 518, 518, 527, 527, 535, 535, 547, 547, 600, 600, 600, 600, 623, 623, 640, 640, 664, 664, 690, 690, 695, 695, 726, 726, 772, 772, 841, 841, 885, 885]}, "(ζ, ζ, ζ)": {"ζ = 0": [0, 0, 0, 50, 50, 50, 113, 113, 144, 144, 170, 177, 177, 205, 287, 287, 287, 335, 335, 335, 342, 352, 352, 352, 360, 360, 383, 383, 383, 383, 392, 437, 437, 437, 469, 489, 489, 526, 526, 526, 545, 562, 562, 562, 591, 591, 623, 623, 623, 633, 633, 633, 638, 656, 656, 712, 721, 733, 733, 793, 793, 793, 831, 844, 844, 844], "ζ = 1/4*": [50, 62, 62, 68, 68, 110, 117, 117, 150, 150, 173, 173, 187, 232, 246, 260, 260, 321, 326, 326, 340, 340, 342, 356, 356, 369, 383, 383, 403, 406, 406, 429, 457, 464, 464, 495, 495, 518, 530, 530, 549, 565, 576, 576, 588, 588, 600, 600, 611, 625, 625, 634, 647, 671, 671, 700, 722, 722, 729, 772, 772, 793, 801, 857, 857, 879], "ζ = 1/2": [51, 81, 81, 89, 89, 120, 120, 153, 153, 158, 177, 177, 207, 219, 229, 229, 281, 287, 316, 316, 322, 330, 330, 365, 365, 374, 374, 395, 415, 421, 427, 427, 429, 491, 491, 510, 518, 518, 535, 535, 553, 554, 554, 556, 556, 567, 607, 621, 621, 626, 626, 634, 652, 687, 689, 689, 691, 691, 741, 758, 758, 784, 792, 866, 866, 897]}}, "density_of_states": {"bin_width_cm-1": 50, "percent_of_modes": [0, 7, 5, 6, 5, 4, 7, 7, 7, 6, 9, 7, 9, 6, 5, 3, 2, 4]}, "mean_frequency_cm-1": 450, "mean_frequency_by_element_cm-1": {"In": 158, "Si": 487, "O": 523}, "debye_temperature_of_the_mean_frequency_K": 864, "widest_gap_cm-1": 8, "branch_groups": [{"branches": 10, "range_cm-1": [0, 159], "kinetic_energy_percent": {"In": 89}}, {"branches": 56, "range_cm-1": [167, 897], "kinetic_energy_percent": {"O": 74, "Si": 21}}], "zero_point_energy_meV_per_atom": 83.7, "vibrational_free_energy_meV_per_atom": {"50 K": 84, "100 K": 82, "200 K": 76, "298 K": 63, "600 K": -8, "1000 K": -154}, "vibrational_entropy_J_per_K_mol_atoms": {"50 K": 1.1, "100 K": 3.5, "200 K": 9.4, "298 K": 15.2, "600 K": 29.1, "1000 K": 40.9}, "isochoric_heat_capacity_J_per_K_mol_atoms": {"50 K": 2.2, "100 K": 5.4, "200 K": 12.1, "298 K": 16.8, "600 K": 22.2, "1000 K": 23.9}, "isochoric_specific_heat_at_298_K_J_per_g_K": 0.463, "mean_on_site_force_constant_N_per_m": {"In": 272, "Si": 440, "O": 294}, "rms_displacement_along_one_axis_at_298_K_Å": {"In": 0.08, "Si": 0.054, "O": 0.065}, "rms_displacement_along_one_axis_at_0_K_Å": {"In": 0.036, "Si": 0.039, "O": 0.05}}, "measured": ["Measured on In2Si2O7 (C2/m): highest zone-centre phonon 1175 cm⁻¹ (infrared spectroscopy)."], "structure": {"origin_choice": 2, "cell": {"a": 9.432}, "sites": [["In", "16c", 0, 0, 0], ["Si", "16d", 0.5, 0.5, 0.5], ["O", "8a", 0.125, 0.125, 0.125], ["O", "48f", 0.4289, 0.125, 0.125]], "relaxed_in": "r²SCAN", "starting_structure": "a measured one from the Crystallography Open Database"}, "ground_state": {"method": "r²SCAN", "program": "dft", "energy_above_hull_meV_per_atom": 113, "magnetic_order": "none"}, "notes_on_the_results": {"notes": ["The optical frequencies at Γ are without the shift of the longitudinal modes, which takes none above the highest.", "The zone's boundary is listed only where a wave doubles the cell. The softest mode there has 100% of its kinetic energy on In, and moves the atoms mostly across the wavevector. In moves furthest.", "The remaining notes are on the crystal's structure and ground state.", "The crystal lies 113 meV per atom above another structure of this formula, a measured one (COD 8101227) in space group C2/m."]}, "run_times": {"this_property": ["r²SCAN single point, 7 runs (22 atoms, 4×4×4 k-mesh): 10 to 27 s each on 4 vCPUs (AMD EPYC), summing to 2.7 min.", "r²SCAN single point, 13 runs (44 atoms, 32 k-points): 12 to 22 s each on 16 vCPUs (AMD EPYC), summing to 3.7 min.", "r²SCAN DFPT permittivity and Born charges with their ground state (22 atoms, 4×4×4 k-mesh, further k-points of its own for the field's response): 15 s on 16 vCPUs (AMD EPYC).", "phonopy, phonon spectrum and thermal properties from given force constants (22 atoms): 5 s on 4 vCPUs (AMD EPYC).", "phonopy, phonon density of states from given force constants (22 atoms): 3 s on 4 vCPUs (AMD EPYC).", "phonopy, phonon dispersion from given force constants (22 atoms): 2 s on 4 vCPUs (AMD EPYC).", "Together these used 74 vCPU-minutes."]}}